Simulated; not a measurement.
{"formula": "K3LiP2O7", "space_group": "C222_1", "property": "second-order optical susceptibility", "method": {"name": "r²SCAN perturbation theory to third order, for the electrons at low frequency with the ions held", "program": "The DFT code, with our own scripts for the figures over directions", "known_error": "In our tests on 17 crystals with gaps over 1.5 eV in r²SCAN, a main entry was typically 15% from the one measured with infrared light and at worst 3 times it, in NaNO₂, and small entries were far rougher."}, "notes": ["The response has local fields but no excitons, and keeps r²SCAN's own gap, which is about 5.8 eV on its k-mesh, though a mesh can miss the band edges.", "d is half of χ⁽²⁾, in Voigt's notation with x, y and z along a, b and c. Symmetry, and Kleinman's at low frequency, gives the entries that aren't listed, and all change sign in the inverted crystal.", "A powder's d is Kurtz and Perry's root mean square over orientations, which ignores phase matching. The largest d is a size, without its sign.", "Miller's ratio is the powder's d over the cube of the mean linear susceptibility.", "The remaining notes are on the crystal's structure and ground state.", "The gap in r²SCAN is typically 20 to 30% too narrow, by our tests."], "values": {"powder_d_pm_per_V": 0.03, "largest_d_with_pump_and_harmonic_polarised_alike_pm_per_V": 0.05, "light_polarised_for_that_d": "at θ = 55° from z and φ = 45° from x", "d_pm_per_V": {"d14": 0.04}, "refractive_indices_for_light_polarised": {"along a": 1.53, "along b": 1.519, "along c": 1.53}, "miller_ratio_pm_per_V": 0.014}, "structure": {"cell": {"a": 6.051, "b": 9.304, "c": 13.319}, "sites": [["K", "4a", 0.1345, 0, 0], ["K", "8c", 0.1201, 0.3437, 0.1234], ["Li", "4b", 0, 0.9892, 0.25], ["P", "8c", 0.134, 0.3078, 0.8447], ["O", "4b", 0, 0.6223, 0.25], ["O", "8c", 0.0192, 0.3235, 0.5659], ["O", "8c", 0.1577, 0.1001, 0.3523], ["O", "8c", 0.1865, 0.1521, 0.8187]], "relaxed_in": "r²SCAN", "starting_structure": "a calculated one from the Materials Project"}, "ground_state": {"method": "r²SCAN", "program": "dft", "energy_above_hull_meV_per_atom": 0, "magnetic_order": "none"}, "run_times": {"this_property": ["r²SCAN DFPT Raman tensors and χ⁽²⁾ with their ground state (26 atoms, 18 k-points, 32-point k-mesh for the density and further k-points of its own for the field's response): 68 s on 16 vCPUs (Intel Xeon)."]}}